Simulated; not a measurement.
{"material": "amorphous Ta₆₂Hf₁₇Ge₁₁Si₁₀ oxide", "family": "optical oxide films and glasses", "design": {"base": "Ta", "second": "Hf", "second_percent": 17, "third": "Ge", "third_percent": 11, "fourth": "Si", "fourth_percent": 10}, "nominal_atomic_percent": {"Ge": 3.32, "Hf": 5.14, "O": 69.79, "Si": 3.02, "Ta": 18.73}, "method": "One cell of this glass, which learned potentials quenched from the melt and DFT then relaxed. One cell's values scatter about the glass's. Springs kept the hot anions from pairing. So fast a quench leaves more disorder than a real glass has, and the composition may really crystallise or unmix. VASP then calculated the cells in r²SCAN+rVV10 at one k-point, without spin. A cell counts as relaxed if no force is over 0.15 eV/Å. A learned potential proposes how the ions follow a strain or a field, and directions in which it slides are pinned. That can leave one cell's modulus a fifth too high. The moduli are Voigt's averages, an upper bound. Neighbours are counted within 1.32 times the cation's usual distance to its three nearest anions, and their means are over the cations. The mean bond length averages each kind of bond's median. The formation energy is from the elements' crystals and molecules, whose runs had their own cutoff and k-meshes, with no correction. The electrons' responses are plain r²SCAN's. The spectrum is of independent electrons on a finer mesh, with the empty bands raised by HSE06's shift. Tauc's line is fitted where α is 30,000 to 200,000 per cm, and no gap is given where it ends well below the cells' lowest transitions. The index is at 633 nm, from ε∞ in a finite field, with that spectrum's dispersion.", "check_against_measurements": {"summary": "Against measurements on dense films and bulk glasses of oxides and oxynitrides, this method's mean error, and its root-mean-square error in a change, were: density 1% low and 5% (45 cases); Young's modulus 18% low and 21% (29 cases); index 1% high and 3% (34 cases); dielectric constant κ 3% low and 37% (76 cases); Tauc gap 13% low and 23% (31 cases, and 1 with no value). Over amorphous materials of all sorts, they were 1% high and 2% for 50 bond lengths, and 1% high and 13% for 53 coordination numbers. No formation energy or thermal conductivity was compared.", "properties": {"density": {"bar": "met", "least_change_taken_as_resolved": "12%"}, "Young's modulus": {"bar": "missed, with an error in a change of 21% (23% among films), against a bar of 11% and 64% for predicting no change", "least_change_taken_as_resolved": "26%"}, "refractive index": {"bar": "missed, with an error in a change of 4.1% among films, against a bar of 3.5% and 19% for predicting no change", "least_change_taken_as_resolved": "7%"}, "dielectric constant κ": {"bar": "missed, with an error in a change of 37% (45% among films), against a bar of 15% and 90% for predicting no change", "least_change_taken_as_resolved": "57%"}, "Tauc gap": {"bar": "missed, with an error in a change of 23%, against a bar of 9% and 39% for predicting no change", "least_change_taken_as_resolved": "26%"}, "mean bond length": {"bar": "missed, with an error in a change of 2.7% among films, against a bar of 2% and 22% for predicting no change", "least_change_taken_as_resolved": "4%"}, "mean coordination number": {"bar": "missed, with an error in a change of 13% (15% among films), against a bar of 10% and 69% for predicting no change", "least_change_taken_as_resolved": "17%"}}}, "atoms_in_the_cell": {"Ge": 4, "Hf": 5, "O": 69, "Si": 3, "Ta": 18}, "density_g_per_cm3": 6.88, "youngs_modulus_gpa": 97.31, "mean_coordination": 5.567, "mean_bond_length_angstrom": 1.951, "formation_energy_ev_per_atom": -2.954, "static_dielectric_constant": 14.308, "refractive_index": 1.992, "tauc_gap_ev": 4.661, "bulk_modulus_gpa": 77.844, "shear_modulus_gpa": 37.669, "electronic_dielectric_constant": 3.826, "hse06_gap_between_levels_at_gamma_ev": 4.786, "failures": [], "structure_from_the_learned_potential": {"cubic_cell_side_angstrom": 11.097, "positions_angstrom": {"Ge": [[5.806, 6.261, 10.11], [2.479, 0.15, 5.004], [9.494, 6.543, 4.745], [9.251, 5.481, 7.89]], "Hf": [[3.079, 7.555, 0.439], [7.502, 2.887, 9.151], [8.95, 10.125, 2.0], [1.676, 2.633, 0.348], [3.909, 9.407, 3.305]], "O": [[2.775, 3.277, 2.151], [7.468, 2.739, 0.06], [1.354, 8.846, 0.554], [5.511, 3.924, 1.6], [2.484, 5.764, 1.239], [5.52, 2.425, 8.915], [0.476, 2.346, 7.69], [4.475, 8.908, 1.359], [0.185, 2.482, 1.849], [3.732, 4.255, 4.237], [7.015, 5.682, 2.652], [9.435, 5.21, 3.648], [1.036, 1.533, 4.234], [2.795, 10.856, 10.001], [4.888, 0.096, 3.068], [1.585, 10.965, 6.486], [2.296, 8.077, 2.724], [6.91, 7.406, 10.924], [7.213, 9.336, 1.33], [4.477, 6.408, 3.052], [5.932, 8.457, 6.545], [10.772, 7.617, 4.235], [0.396, 4.337, 0.303], [5.634, 2.888, 5.422], [2.016, 3.925, 9.398], [9.497, 2.657, 9.356], [3.68, 9.946, 5.22], [5.409, 6.675, 8.489], [0.091, 6.276, 1.97], [9.7, 8.241, 1.398], [10.922, 5.158, 8.435], [5.759, 8.531, 3.963], [8.643, 6.658, 9.044], [1.646, 3.662, 5.906], [7.508, 0.825, 8.716], [9.015, 9.213, 10.073], [1.789, 0.663, 1.115], [4.443, 8.368, 10.129], [8.351, 9.616, 6.846], [2.246, 6.772, 9.844], [6.761, 4.798, 10.228], [3.545, 2.229, 10.811], [3.498, 1.622, 4.834], [0.639, 1.42, 10.072], [10.575, 10.9, 0.781], [0.724, 4.338, 3.488], [2.144, 10.682, 3.354], [10.021, 0.243, 8.47], [5.637, 5.523, 5.418], [4.481, 10.579, 8.243], [3.028, 1.48, 8.079], [4.615, 6.022, 0.294], [8.016, 0.674, 1.338], [8.072, 4.237, 7.746], [10.912, 9.88, 2.97], [3.848, 4.081, 6.98], [8.737, 3.298, 2.129], [7.88, 7.345, 4.791], [0.882, 9.769, 8.979], [6.347, 11.061, 5.502], [10.76, 6.907, 10.476], [8.904, 5.479, 0.759], [6.591, 9.36, 9.168], [7.086, 1.849, 3.479], [3.114, 8.577, 7.689], [8.27, 9.833, 3.884], [5.501, 0.075, 10.855], [9.755, 6.21, 6.398], [9.653, 0.956, 3.152]], "Si": [[4.715, 4.187, 5.619], [8.37, 1.719, 2.481], [10.65, 1.705, 8.853]], "Ta": [[5.566, 1.227, 4.399], [6.163, 6.6, 3.957], [10.448, 4.522, 2.13], [5.886, 9.365, 0.076], [2.249, 3.127, 7.69], [0.47, 0.603, 2.567], [0.852, 5.563, 9.947], [7.312, 4.308, 0.995], [2.013, 3.204, 4.159], [0.396, 8.039, 2.527], [8.395, 10.34, 8.597], [7.223, 9.351, 5.306], [8.972, 7.419, 10.8], [4.449, 1.125, 9.636], [0.997, 10.493, 10.759], [5.024, 8.58, 8.14], [3.926, 4.876, 2.033], [2.48, 10.3, 8.045]]}}, "structure_relaxed_by_dft": {"cubic_cell_side_angstrom": 11.075, "positions_angstrom": {"Ge": [[5.776, 6.26, 10.074], [2.445, 0.173, 4.97], [9.479, 6.507, 4.744], [9.287, 5.46, 7.893]], "Hf": [[3.07, 7.573, 0.423], [7.48, 2.875, 9.151], [8.927, 10.084, 1.973], [1.684, 2.631, 0.365], [3.902, 9.384, 3.293]], "O": [[2.75, 3.296, 2.151], [7.373, 2.722, 0.077], [1.339, 8.832, 0.57], [5.464, 3.928, 1.612], [2.433, 5.737, 1.124], [5.504, 2.417, 8.859], [0.464, 2.379, 7.71], [4.451, 8.925, 1.338], [0.19, 2.473, 1.879], [3.716, 4.255, 4.237], [6.981, 5.7, 2.615], [9.383, 5.171, 3.646], [1.032, 1.503, 4.248], [2.798, 10.823, 9.982], [4.856, 0.1, 3.018], [1.567, 10.96, 6.465], [2.304, 8.04, 2.708], [6.891, 7.402, 10.88], [7.178, 9.262, 1.387], [4.431, 6.419, 3.044], [5.922, 8.428, 6.499], [10.751, 7.594, 4.238], [0.358, 4.308, 0.322], [5.627, 2.874, 5.398], [2.057, 3.92, 9.448], [9.471, 2.651, 9.418], [3.701, 9.992, 5.206], [5.384, 6.648, 8.44], [0.083, 6.241, 1.989], [9.695, 8.21, 1.405], [10.957, 5.144, 8.466], [5.748, 8.536, 3.944], [8.664, 6.658, 9.026], [1.64, 3.645, 5.914], [7.508, 0.817, 8.73], [8.98, 9.216, 10.114], [1.791, 0.661, 1.12], [4.462, 8.34, 10.102], [8.35, 9.604, 6.834], [2.261, 6.83, 9.787], [6.733, 4.796, 10.198], [3.55, 2.212, 10.802], [3.475, 1.646, 4.765], [0.652, 1.419, 10.073], [10.567, 10.887, 0.797], [0.71, 4.33, 3.511], [2.114, 10.622, 3.332], [10.021, 0.243, 8.482], [5.631, 5.521, 5.407], [4.482, 10.554, 8.234], [3.007, 1.473, 8.07], [4.61, 6.034, 0.313], [8.01, 0.649, 1.275], [8.101, 4.217, 7.748], [10.866, 9.842, 2.979], [3.85, 4.072, 6.978], [8.72, 3.291, 2.079], [7.865, 7.323, 4.792], [0.893, 9.736, 8.96], [6.348, 11.05, 5.47], [10.765, 6.886, 10.499], [8.841, 5.508, 0.731], [6.588, 9.33, 9.127], [7.048, 1.847, 3.405], [3.122, 8.568, 7.624], [8.271, 9.816, 3.868], [5.526, 0.078, 10.83], [9.789, 6.188, 6.396], [9.614, 0.951, 3.123]], "Si": [[4.713, 4.182, 5.607], [8.338, 1.705, 2.424], [10.622, 1.714, 8.871]], "Ta": [[5.538, 1.222, 4.355], [6.145, 6.608, 3.946], [10.443, 4.47, 2.147], [5.899, 9.338, 0.075], [2.244, 3.142, 7.707], [0.46, 0.575, 2.565], [0.913, 5.569, 9.98], [7.27, 4.317, 0.991], [2.017, 3.189, 4.167], [0.393, 8.008, 2.524], [8.394, 10.304, 8.603], [7.229, 9.344, 5.296], [8.959, 7.365, 10.803], [4.456, 1.112, 9.62], [1.001, 10.481, 10.73], [5.022, 8.561, 8.103], [3.895, 4.899, 2.009], [2.477, 10.286, 8.008]]}}, "run_times": ["melt and quench on the learned potential PET-MAD-S 1.6 (with VASP's single points, to correct its pressure), 6 runs (96 to 103 atoms): 6,289 to 12,061 s each on 4 vCPUs (AMD EPYC).", "r²SCAN+rVV10 relaxation in VASP, 6 runs (96 to 103 atoms): 684 to 3,056 s each on 16 vCPUs (AMD EPYC, Intel Xeon).", "r²SCAN response to a field in VASP, 4 runs (96 to 103 atoms): 1,640 to 2,334 s each on 16 vCPUs (AMD EPYC, Intel Xeon).", "r²SCAN+rVV10 force constants in VASP, 4 runs (96 to 103 atoms): 825 to 1,413 s each on 16 vCPUs (AMD EPYC, Intel Xeon).", "r²SCAN+rVV10 elastic constants in VASP, 6 runs (96 to 103 atoms): 1,591 to 3,097 s each on 16 vCPUs (AMD EPYC).", "HSE06 levels in VASP, 4 runs (96 to 103 atoms): 221 to 308 s each on 16 vCPUs (AMD EPYC, Intel Xeon).", "r²SCAN optical spectrum in VASP, 4 runs (96 to 103 atoms): 486 to 1,142 s each on 16 vCPUs (AMD EPYC, Intel Xeon).", "r²SCAN response to a field in VASP (again, by damped steps, as the Born charges had missed their sum rule), 2 runs (96 to 99 atoms): 2,353 to 2,363 s each on 16 vCPUs (AMD EPYC, Intel Xeon)."]}